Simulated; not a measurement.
{"material": "I4/mcm V₅Si₃(110) on Fm-3m Rh(111)", "family": "joints between two conductors", "design": {"substrate": "Rh", "film": "V5Si3", "fit": 1}, "method": "One abrupt interface between two stoichiometric slabs in vacuum, at 0 K, with the film strained to the substrate. Indices are on the axes of each space group's standard setting. Each crystal was relaxed beforehand in r²SCAN+rVV10 in VASP. The learned potential PET-MAD ranked its faces and endings, and with D3 chose the arrangement, and but for magnetic metals and some other magnets set the film's thinning and inner displacements and each slab's far face, which DFT holds as they are. r²SCAN+rVV10 in our DFT code (PAW, 480 eV, dipole correction) relaxed up to 6 Å on each side of the interface, and the same atoms of each slab alone, for up to three pairs of endings. The values are those of the pair with the highest work of separation less the cost of its two cuts, which is the potential's less what the bare slabs gain in DFT.", "check_against_measurements": {"summary": "The works were compared with published values for 30 pairs. The 6 pairs of solid elements, whose values rest on estimated surface energies, were 0.27 J/m² off (root mean square), but the 24 of a metal on a carbide, nitride or boride, mostly measured as liquid drops and then raised by 28% (the median by which the solid metals' calculated surface energies exceed their liquids' measured surface tensions), were 1.3 J/m² too high on average, and their differences hardly beat predicting none (1.15 against 1.26 J/m²). The work functions of 41 faces, nearly all of elements, were 0.31 eV off, and 0.11 eV too low on average. Works between other compounds, and the distance, are unchecked. About a fifth of the library was added after this comparison: most of its magnets, ordered alloys and semimetals, every crystal of over 24 atoms, and those with Pr, Nd or a noble gas.", "properties": {"work of separation": {"bar": "missed, with an error in a change of 1.18 J/m², against a bar of 0.45 and 1.44 for predicting no change", "least_change_taken_as_resolved": "1.45 J/m²"}, "contact potential": {"bar": "missed, with an error in a change of 0.41 eV, against a bar of 0.30 and 0.82 for predicting no change", "least_change_taken_as_resolved": "0.45 eV"}}}, "warnings": ["Nothing tests how far the two crystals would react in time, or whether this interface could be grown. Other faces, endings or oxygen contents can give very different values."], "substrate": {"formula": "Rh", "space_group": "Fm-3m", "lattice_lengths_A": [3.795, 3.795, 3.795], "face": "(111)", "cells_in_the_ending": 1, "outer_planes_before_relaxing": "Rh, Rh at 2.2 Å", "bare_work_function_eV": 5.21}, "film": {"formula": "V5Si3", "space_group": "I4/mcm", "lattice_lengths_A": [9.34, 9.34, 4.69], "face": "(110)", "cells_in_the_ending": 1, "outer_planes_before_relaxing": "V₂Si, V₂ at 1.0 Å, V₂Si₂ at 2.3 Å", "on_the_relaxed_bare_face": "each element's outermost atom lies at a depth of 0.0 Å for Si and 0.1 Å for V", "note": "The lattice lengths are the unstrained crystal's, and the bare levels the strained film's.", "bare_work_function_eV": 4.13}, "fit": "1 cell of V₅Si₃(110) on 5 of Rh(111), with [001] along [1-21], in 31.2 Å² and 62 atoms; the film is strained by +1.6% and −0.9% in the plane and +0.0% along its normal", "values": {"work_of_separation_J_per_m2": 5.77, "shortest_distance_across_A": 2.39, "contact_potential_eV": -1.09}, "standard_errors": {}, "definitions": {"work_of_separation_J_per_m2": "The energy to part the interface into two relaxed slabs, with the film still strained.", "shortest_distance_across_A": "The shortest distance between an atom of the substrate and one of the film.", "contact_potential_eV": "The film's work function less the substrate's, on the bare faces that join."}, "search": ["the learned potential PET-MAD, with D3's dispersion, relaxed 30 placings of 3 pairs of endings, and has a work of separation of 6.19 J/m² for this one", "V₅Si₃ ends, before relaxing and in one cell of its face, in V₂Si, V₂ at 1.0 Å, V₂Si₂ at 2.3 Å"], "other_endings": ["in the same DFT with V₅Si₃ ending in Si, V₂Si at 1.0 Å, V₂ at 2.0 Å (the cut goes through a plane of Si₂, and leaves it partly filled, with Si), which ranks 0.45 J/m² behind: contact potential −0.45 eV and work of separation 5.41 J/m², with a bare work function of 4.77 eV for V₅Si₃ and Si–Rh nearest across (its joined cell's furthest atom, of Rh, moved 0.39 Å)", "in the same DFT with V₅Si₃ ending in Si₂, V₂Si at 1.0 Å, V₂ at 2.0 Å, which ranks 0.66 J/m² behind: contact potential −0.40 eV and work of separation 5.11 J/m², with a bare work function of 4.82 eV for V₅Si₃ and Si–Rh nearest across (its joined cell's furthest atom, of Rh, moved 0.54 Å)"], "bonding": "shortest distance across 2.39 Å (V–Rh, the film's atom first); contacts within 1.17 times their covalent radii and 0.7 Å of both atoms' shortest: V–Rh 38.5 per nm² at 2.39–2.84 Å, Si–Rh 9.6 per nm² at 2.41–2.47 Å", "structure": {"cell_A": [[0.0, 4.647, 0.0], [-6.708, -2.324, 0.0], [0.0, 0.0, 38.4]], "symbols": "Rh Rh Rh Rh Rh Rh Rh Rh Rh Rh Rh Rh Rh Rh Rh Rh Rh Rh Rh Rh Rh Rh Rh Rh Rh Rh Rh Rh Rh Rh Si Si V V Si V V V V Si Si V V Si V V Si Si V V Si V V V V Si Si V V Si V V", "substrate_atoms": 30, "positions_from_the_learned_potential_A": [[-4.02, 0.77, 6.83], [-5.37, 1.55, 8.96], [-5.36, 0.0, 11.13], [-4.01, 0.78, 13.32], [-5.36, 1.57, 15.47], [-5.36, -0.01, 17.61], [-1.34, 0.77, 6.83], [-2.68, 1.55, 8.96], [-2.68, 0.0, 11.13], [-1.34, 0.78, 13.32], [-2.66, 1.55, 15.5], [-2.63, 0.05, 17.87], [-2.68, 3.1, 6.83], [-4.02, -0.78, 8.96], [-4.02, 2.33, 11.13], [-2.67, 3.1, 13.32], [-4.0, -0.77, 15.48], [-3.98, 2.31, 17.71], [-5.36, -1.55, 6.83], [-6.71, -0.78, 8.96], [-6.7, -2.32, 11.13], [-5.36, -1.54, 13.32], [-0.02, 1.55, 15.48], [-0.03, 4.63, 17.71], [-6.71, 0.77, 6.83], [-1.34, 3.87, 8.96], [-1.34, 2.33, 11.13], [-6.7, 0.78, 13.32], [-1.35, 3.87, 15.5], [-1.38, 2.38, 17.87], [-2.01, 2.75, 31.57], [-2.0, 0.42, 31.57], [-6.71, 1.58, 30.55], [-4.01, 1.58, 30.55], [-5.36, -0.74, 30.59], [-3.02, -0.74, 29.59], [-0.99, 1.58, 29.59], [-5.36, 2.74, 28.31], [-5.36, 0.42, 28.31], [-0.88, 3.9, 28.28], [-3.13, 1.58, 28.28], [-0.99, 1.58, 26.96], [-3.02, -0.74, 26.96], [-5.35, -0.74, 26.1], [-4.0, 1.58, 25.98], [-6.71, 1.58, 25.98], [-2.0, 0.42, 24.99], [-2.0, 2.75, 25.0], [-0.0, 1.58, 24.03], [-4.0, -0.74, 24.03], [-5.36, 1.58, 23.9], [-3.03, 1.58, 23.04], [-0.97, 3.9, 23.04], [-5.36, 0.39, 21.71], [-5.35, 2.75, 21.69], [-0.93, 1.58, 21.76], [-3.08, -0.74, 21.76], [-1.16, 3.86, 20.17], [-2.85, 1.53, 20.17], [-5.36, 1.52, 19.5], [-4.05, -0.8, 19.6], [-6.66, -0.8, 19.6]], "relaxed_positions_A": [[-4.02, 0.77, 6.83], [-5.37, 1.55, 8.96], [-5.36, 0.0, 11.13], [-4.01, 0.78, 13.32], [-5.36, 1.57, 15.48], [-5.36, 0.01, 17.6], [-1.34, 0.77, 6.83], [-2.68, 1.55, 8.96], [-2.68, 0.0, 11.13], [-1.34, 0.77, 13.32], [-2.66, 1.55, 15.52], [-2.62, 0.06, 17.87], [-2.68, 3.1, 6.83], [-4.02, -0.78, 8.96], [-4.02, 2.33, 11.13], [-2.68, 3.1, 13.32], [-4.0, -0.77, 15.48], [-3.99, 2.31, 17.71], [-5.36, -1.55, 6.83], [-6.71, -0.78, 8.96], [-6.7, -2.32, 11.13], [-5.36, -1.54, 13.31], [-0.0, 1.55, 15.48], [-0.02, 4.64, 17.72], [-6.71, 0.77, 6.83], [-1.34, 3.87, 8.96], [-1.34, 2.33, 11.13], [-6.71, 0.78, 13.32], [-1.34, 3.88, 15.52], [-1.39, 2.38, 17.88], [-2.01, 2.72, 31.62], [-2.0, 0.4, 31.63], [-6.71, 1.56, 30.61], [-4.01, 1.56, 30.61], [-5.36, -0.77, 30.64], [-3.02, -0.76, 29.64], [-0.99, 1.56, 29.64], [-5.36, 2.72, 28.36], [-5.36, 0.39, 28.36], [-0.88, 3.88, 28.33], [-3.13, 1.56, 28.33], [-0.99, 1.56, 27.01], [-3.02, -0.77, 27.01], [-5.36, -0.77, 26.15], [-4.01, 1.55, 26.03], [-6.71, 1.56, 26.03], [-2.0, 0.4, 25.05], [-2.0, 2.72, 25.05], [-0.01, 1.56, 24.07], [-4.0, -0.77, 24.07], [-5.36, 1.56, 23.95], [-3.03, 1.56, 23.1], [-0.97, 3.88, 23.1], [-5.36, 0.39, 21.76], [-5.36, 2.74, 21.76], [-0.93, 1.55, 21.79], [-3.08, -0.77, 21.79], [-1.16, 3.91, 20.18], [-2.85, 1.59, 20.18], [-5.36, 1.54, 19.55], [-4.05, -0.76, 19.61], [-6.66, -0.76, 19.61]], "largest_force_eV_per_A": 0.026}, "run_times": ["structure search with the learned potential PET-MAD and D3 (62 atoms): 131 s on 16 vCPUs (AMD EPYC).", "r²SCAN+rVV10 relaxation of a slab in our DFT code, 7 runs (30 to 62 atoms): 29 to 246 s each on 16 vCPUs (AMD EPYC).", "r²SCAN+rVV10 single point of a slab in our DFT code, 7 runs (30 to 62 atoms): 26 to 171 s each on 16 vCPUs (AMD EPYC, Intel Xeon)."]}